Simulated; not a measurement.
{"fragment": "CH3CH2OH", "formula": "C2H6O", "covered_by": "Me-amd*, 5 in the cell, or 3.1 a nm²", "abbreviations": {"Me-amd": "N,N'-dimethylacetamidinate, C4H9N2"}, "face": "Ru(0001)", "about": "Part of a network of reactions for the thermal atomic layer deposition of Ru on itself. The slab was cut from the crystal at rev-vdW-DF2's lattice (a = 2.711, c = 4.276 Å), and is 6.4 Å thick, with its lowest 50% of atoms held. In rev-vdW-DF2's tests of this slab with Cl, CO and an adatom, a finer k-mesh than the energies' moved an energy of adsorption by up to 0.01 eV (0.5%), a wider cell (where the site was the same) by 0.01 eV (0.6%), and more held layers by 0.07 eV (3.3%), where the percentages are of those energies' mean size.", "method": "Plane-wave PAW DFT in our DFT code. rev-vdW-DF2 made the structures and vibrations, from starts that learned potentials proposed, and r²SCAN+rVV10, optB88-vdW and RPBE are single points on those structures. optB88-vdW is close kin to rev-vdW-DF2, so their agreement shows little. RPBE has no dispersion, so it binds large fragments too weakly, to the slab and to each other. A star marks what is adsorbed. Energies are electronic, with no zero-point energy unless they say so. PET-MAD ran with D3 dispersion. The slab is Ru100, with its lowest 50 atoms held, in a cell of 1.59 nm² by 27.5 Å, with a dipole correction. Its k-mesh is 2×2 shifted for structures and 3×3 shifted for energies, which are extrapolated from a Gaussian smearing of 0.2 eV. Each energy had a search for lower electronic states. rev-vdW-DF2's also tested for a magnet, and the other methods have spin only where it found one. In a bond or a structure the slab's atoms are marked (s) and the layer's (l), and z is from the slab's highest atom under the layer alone. Atoms count as bonded within 1.22 times the sum of their covalent radii plus 0.1 Å, and hollows of different stacking aren't told apart. Wavenumbers are with the slab held still, so by the reduced mass the stretch of a bond to one of its atoms is too low, by up to about half where that atom is much the lighter. The layer is held still too, so the stretch of a heavy atom's bond to one of its light atoms can be several times too low. The layer's copies are spectators, and whatever the equation names is added to them. Every structure has that same count, which stay whole on the slab but are arranged anew, and its energy is taken against the layer alone, as its own search arranged it, which needn't be the lowest way. What is added can squeeze the spectators into the rest of a small cell, which can cost more than on a wide face at this coverage. Only a metal atom that is added, bare or in a complex, may bond to spectators, and not if one of its ligands is their like. Any other bond to one counts as another species, and so as another step. Whether such a layer would form, or last at a process's temperature, isn't tested here.", "the_layer_alone_in_rev-vdW-DF2": {"copies_by_their_bonds": {"N to 1 Ru (×2)": 3, "N to 1 Ru; N to 2 Ru": 2}}, "known_errors": ["Against 9 binding energies of H, O and small molecules on Ru, Rh and Ir, derived from measurements, the mean absolute error was 0.33 eV (29% of the mean size) in rev-vdW-DF2, 0.49 (43%) in r²SCAN+rVV10, 0.33 (29%) in optB88-vdW and 0.29 (25%) in RPBE. In rev-vdW-DF2, all of them were too strong. RPBE's error is mostly that of NH₃ and two alkanes, which it binds too weakly or not at all. In rev-vdW-DF2, 7 differences between them of over 0.2 eV (0.61 on average) were 25% off, and 100% had the right sign. So rev-vdW-DF2 missed our pass mark (0.2 eV and 25%, with differences under 50% off and 85% right in sign). Trends between faces are barely tested. No measured case had a halogen, a precursor or a large ligand, or was on Mo or a compound.", "That check is of clean faces. Among spectators only two values were checked, water's binding among O on Ru and CO's barrier to burning among O on Rh (with 0.44 of a layer, against the measured 0.5), and the mean absolute error was 0.18 eV (20% of the mean size) in rev-vdW-DF2, 0.33 (37%) in r²SCAN+rVV10, 0.18 (21%) in optB88-vdW and 0.27 (30%) in RPBE. These are too few for a pass.", "A lower arrangement may exist. A fragment that is no step's reactant has seldom had such a start.", "Of 161 random states and tops on covered faces, a search twice as long from another seed found one lower by over 0.1 eV for 29 (18%), by 1.12 eV at most, and only a higher one for 25. It found one for 1 of the 2 that had none.", "In 14 random cases with no spin in the narrower cells, VASP's r²SCAN+rVV10 gave the saddles' heights over their two ends within 0.008 eV of this program's on average (1.0% of their mean size), and 0.04 eV at worst."], "search": "The learned potential PET-MAD relaxed 73 starts, and then 32 changes to the lowest. Another learned potential relaxed the lowest again. DFT relaxed 5 of the proposed structures. The given state is from one that was taken from the path of a step.", "reaction": "CH3CH2OH(g) → CH3CH2OH*", "its_energy_eV": {"covered": {"rev-vdW-DF2": -0.45, "r²SCAN+rVV10": -0.59, "optB88-vdW": -0.53, "RPBE": 0.78, "range": "1.37 eV, 233% of their mean size (0.14 eV without RPBE)", "signs": "differ, but only by RPBE's"}, "clean": {"rev-vdW-DF2": -0.83, "r²SCAN+rVV10": -1.02, "optB88-vdW": -0.88, "RPBE": -0.03}}, "rise_from_the_clean_face_eV": {"rev-vdW-DF2": 0.38, "r²SCAN+rVV10": 0.43, "optB88-vdW": 0.34, "RPBE": 0.81, "range": "0.47 eV, 96% of their mean size (0.09 eV without RPBE)", "signs": "agree"}, "in_rev-vdW-DF2": {"bonded": "no bond to the slab", "bonded_on_the_clean_face": "O to 1 Ru", "bonds_to_the_slab_Å": "none, and the nearest contact is 2.75 Å", "own_bonds_Å": {"C1–H2": 1.1, "C1–H3": 1.1, "C1–H4": 1.1, "C1–C5": 1.52, "C5–H6": 1.11, "C5–H7": 1.11, "C5–O8": 1.43, "O8–H9": 1.0}, "bader_charge_e": -0.1, "bader_charges_e": {"C1": 0.03, "H2": -0.01, "H3": -0.01, "H4": -0.01, "C5": 0.49, "H6": -0.02, "H7": -0.0, "O8": -1.09, "H9": 0.52}, "work_function_eV": {"the_layer_alone": 2.63, "with_it": 2.72}, "wavenumbers_cm-1": "50 57 72 99 137 157 266 419 558 772 869 1015 1068 1133 1241 1252 1346 1398 1428 1441 1469 2874 2906 2931 2996 3000 3223", "to_the_nearest_spectators_Å": ["H7–H(l) 2.05", "H6–H(l) 2.06", "H6–H(l) 2.43"], "structure_Å": "C1 0.00 0.00 5.05; H2 0.96 0.45 5.36; H3 0.05 -1.08 5.25; H4 -0.79 0.43 5.68; C5 -0.28 0.26 3.59; H6 -1.22 -0.24 3.28; H7 0.50 -0.17 2.94; O8 -0.37 1.67 3.38; H9 -0.41 1.83 2.40; H(l) 1.80 -1.69 3.39; H(l) -2.74 1.16 3.22; H(l) -3.14 -1.44 2.37"}, "notes": ["Some of the clean face's values are from a cell of another width.", "CH3CH2OH* is bound differently on the clean face (O to 1 Ru), so the two faces' values are of unlike states."], "run_times": ["a search for a fragment's layers with the learned potential PET-MAD (220 atoms): 5,787 s on 16 vCPUs (AMD EPYC).", "anneals by molecular dynamics, and relaxations with a learned potential, and not DFT (175 atoms): 136 s on one shared H100.", "relaxations with a learned potential, and not DFT, 2 runs (175 to 184 atoms): 3 s each on one shared H100.", "rev-vdW-DF2 relaxation of a slab in our DFT code, 9 runs (175 to 184 atoms): 212 to 1,880 s each on 16 vCPUs (AMD EPYC, Intel Xeon).", "rev-vdW-DF2 single point on a slab in our DFT code, with a search for lower electronic states, 2 runs (175 atoms): 83 to 777 s each on 16 vCPUs (AMD EPYC).", "a search for a fragment's poses with the learned potential PET-MAD (109 atoms): 677 s on 16 vCPUs (AMD EPYC).", "a search for a fragment's poses among spectators with the learned potential PET-MAD (184 atoms): 1,736 s on 16 vCPUs (Intel Xeon).", "a run of our DFT code that needed more memory, 2 runs (175 to 184 atoms): 310 to 412 s each on 16 vCPUs (AMD EPYC).", "rev-vdW-DF2 single point on a slab in our DFT code, with a search for lower electronic states, 2 runs (175 to 184 atoms): 541 to 1,927 s each on 32 vCPUs (AMD EPYC, Intel Xeon).", "r²SCAN+rVV10 single point on a slab in our DFT code, with a search for lower electronic states, 2 runs (175 to 184 atoms): 434 to 572 s each on 16 vCPUs (AMD EPYC).", "optB88-vdW single point on a slab in our DFT code, with a search for lower electronic states, 2 runs (175 to 184 atoms): 187 to 197 s each on 16 vCPUs (AMD EPYC).", "RPBE single point on a slab in our DFT code, with a search for lower electronic states, 2 runs (175 to 184 atoms): 142 to 417 s each on 16 vCPUs (AMD EPYC, Intel Xeon).", "rev-vdW-DF2 force constants of an adsorbate by finite differences in our DFT code, 2 runs (184 atoms): 1,490 to 2,219 s each on 16 vCPUs (AMD EPYC, Intel Xeon)."]}